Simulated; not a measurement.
{"formula": "Ca2ZrSnO6", "space_group": "R3", "property": "spin–orbit splittings at the band edges", "method": {"name": "r²SCAN with spin–orbit coupling", "program": "dft", "known_error": "In our tests on 11 semiconductors with no atom heavier than tellurium, r²SCAN's split-off energies were typically 5% under the measured ones (in Carrier and Wei, arXiv:cond-mat/0403409), while its gaps are usually too narrow, and its spin splittings have had only one test against measurement (Sakano et al., arXiv:1205.3005)."}, "notes": ["The bands, and so the gap, were made self-consistent with spin–orbit coupling, with no atom moved.", "Coordinates of k are in the reciprocal axes of the conventional cell.", "The remaining notes are on the crystal's structure and ground state.", "The gap in r²SCAN is typically 20 to 30% too narrow, by our tests."], "values": {"r²SCAN_gap_without_the_coupling_eV": 4.91, "r²SCAN_gap_with_the_coupling_eV": 4.91, "valence_top_at": "near k = (0.38, −0.33, 0.58)", "conduction_bottom_at": "zone-boundary point k = (0, 0.5, 1)", "valence_spin_splitting_meV": 1, "conduction_spin_splitting_meV": 0, "conduction_spin_splitting_coefficient_α_eV_Å": "under 0.05"}, "structure": {"cell": {"a": 5.631, "c": 14.148}, "sites": [["Ca", "3a", 0, 0, 0], ["Ca", "3a", 0, 0, 0.4991], ["Zr", "3a", 0, 0, 0.2274], ["Sn", "3a", 0, 0, 0.7259], ["O", "9b", 0.0771, 0.344, 0.799], ["O", "9b", 0.0805, 0.732, 0.3002]], "relaxed_in": "r²SCAN", "starting_structure": "a calculated one from the Alexandria database"}, "ground_state": {"method": "r²SCAN", "program": "dft", "energy_above_hull_meV_per_atom": 21, "magnetic_order": "none"}, "notes_on_the_results": {"notes": ["Without the coupling, neither edge is a threefold level that lies clear of the other bands, so no split-off energy is given.", "Spins at the valence edge: the band's two branches lie within 1 meV of each other. The edge is a valley away from the k-points at which time reversal makes them meet, so it has no linear coefficient. Of such points the band comes nearest to the edge at the zone-boundary point k = (0.5, 0, 0.5), 12 meV lower, near which its branches part by 2αk, with α of 0.07 eV Å roughly along [1 3 0] and next to nothing across it.", "Spins at the conduction edge: the band's two branches lie within 1 meV of each other. Near the zone-boundary point k = (0, 0.5, 1) they have no splitting that is linear in k, or one with a coefficient under 0.05 eV Å. The fit gives about 0.036, which is too small to be resolved here.", "The remaining notes are on the crystal's structure and ground state.", "The crystal lies 21 meV per atom above another structure of this formula, one from our own calculations in space group P2_1/c."]}, "run_times": {"this_property": ["r²SCAN+SOC single point with band energies (10 atoms, 4×4×4 k-mesh, with a search for the band edges over many further k-points): 18 s on 16 vCPUs (AMD EPYC)."]}}